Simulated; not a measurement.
{"formula": "Ca3MnGa3Ge2", "space_group": "P-62m", "property": "plasma frequency and Fermi velocity", "method": {"name": "r²SCAN", "program": "The DFT code and BoltzTraP2 26.3.1", "known_error": "In our tests on 28 metals, its plasma frequencies missed the measured ones by 13% in the median and were mostly too high, most of all in the magnets Fe and FeSn, at 1.7 and 2.6 times the measured."}, "notes": ["BoltzTraP2 interpolated the bands from 677 irreducible k-points. The sums over the Fermi surface are at 300 K, without spin–orbit coupling, averaged over magnetic domains. The plasma frequency is Drude's, unscreened. All electrons are taken to have one mean free path λ, which isn't calculated. Correlations that make electrons heavier are left out.", "These are the figures of the magnetic order that is given, and can change much with that order.", "The remaining notes are on the crystal's structure and ground state.", "r²SCAN can give a metal moments that are too large, or that the real one lacks, and can choose the wrong order."], "caution": "The crystal's structure or ground state is in some doubt; see the notes after the results.", "values": {"plasma_frequency_eV": 2.54, "rms_fermi_velocity_1e5_m_per_s": 4.17, "resistivity_times_mean_free_path_1e-16_ohm_m2": 36.5, "lowest_plasma_frequency_eV": 1.87, "highest_plasma_frequency_eV": 2.81, "resistivity_times_mean_free_path_along_best_axis_1e-16_ohm_m2": 30.7, "resistivity_times_mean_free_path_along_worst_axis_1e-16_ohm_m2": 58.3}, "structure": {"cell": {"a": 7.046, "c": 4.343}, "sites": [["Ca", "3f", 0.4284, 0, 0], ["Mn", "1a", 0, 0, 0], ["Ga", "3g", 0.7609, 0, 0.5], ["Ge", "2d", "1/3", "2/3", 0.5]], "relaxed_in": "r²SCAN", "starting_structure": "a calculated one from the Alexandria database"}, "ground_state": {"method": "r²SCAN", "program": "dft", "energy_above_hull_meV_per_atom": 106, "magnetic_order": "antiferromagnetic"}, "notes_on_the_results": {"notes": ["The plasma frequency is 2.81 eV in the ab plane and 1.87 along c, with a root mean square of 2.54. On their own k-mesh, these sums have 0.29 states per eV and atom at the Fermi level.", "The resistivity times λ is 30.7 × 10⁻¹⁶ Ω m² in the ab plane and 58.3 along c, with a harmonic mean of 36.5.", "The remaining notes are on the crystal's structure and ground state.", "A non-collinear magnetic order, of which none was calculated, is likely to be lower.", "In its magnetic order, a distortion shifts atoms by up to 0.01 Å, which is averaged out in the structure that is given."]}, "run_times": {"this_property": ["r²SCAN single point with band energies, 7 runs (18 atoms, 288 k-points, spin-polarised): from 48 s (bands at 48 k-points) to 5.8 min (bands at 320 k-points) on 16 vCPUs, summing to 21 min.", "BoltzTraP2, band interpolation and Boltzmann transport, 4 runs (18 atoms): from 3 s (10 bands, 48 irreducible k-points) to 7 s (12 bands, 677 irreducible k-points) on 4 vCPUs (Intel Xeon), summing to 17 s.", "Together these used 5.5 vCPU-hours."]}}